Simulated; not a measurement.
{"formula": "EuCdGeSe4", "space_group": "Ama2", "property": "relaxed structure and ground state", "method": {"name": "PBE+D3", "program": "dft", "in_general": "The crystal is relaxed with density functional theory in a plane-wave PAW code, using PBE+D3, with spin. That is PBE, a GGA functional, with the D3(BJ) correction for dispersion forces. DFT starts from a learned potential's guess (PET-MAD or PET-OMat) where that lies near the starting structure, and from the starting structure too where the guess goes far. A few collinear magnetic orders are tried wherever a moment survives, and the relaxation keeps the starting symmetry unless such an order lowers it. All this is at 0 K, for perfectly ordered crystals, without zero-point energy, spin–orbit coupling or a Hubbard U."}, "structure": {"cell": {"a": 10.583, "b": 10.416, "c": 6.682}, "sites": [["Eu", "4a", 0, 0, 0], ["Cd", "4b", 0.25, 0.1731, 0.4406], ["Ge", "4b", 0.25, 0.2832, 0.9869], ["Se", "4b", 0.25, 0.0829, 0.8033], ["Se", "4b", 0.25, 0.4402, 0.7312], ["Se", "8c", 0.0673, 0.2718, 0.2011]], "relaxed_in": "PBE+D3", "starting_structure": "a measured one from the Crystallography Open Database", "before_relaxation": {"space_group": "Ama2", "cell": {"a": 10.752, "b": 10.627, "c": 6.674}, "sites": [["Eu", "4a", 0, 0, 0], ["Cd", "4b", 0.25, 0.1682, 0.4393], ["Ge", "4b", 0.25, 0.2798, 0.9868], ["Se", "4b", 0.25, 0.0885, 0.8016], ["Se", "4b", 0.25, 0.4365, 0.7431], ["Se", "8c", 0.0749, 0.2696, 0.2008]]}}, "values": {"volume_Å3_per_atom": 26.31, "density_g_per_cm3": 5.89, "formation_energy_eV_per_atom": -0.879, "band_gap_eV": 0.12, "least_direct_gap_eV": 0.14, "magnetic_order": "antiferromagnetic", "net_spin_moment_μB_per_formula_unit": 0.0, "largest_atomic_spin_moment_μB": 6.76}, "measured": ["The calculation began from the structure of COD 7701945 (Xing et al., Dalton Transactions, 2019, doi:10.1039/C9DT03755A)."], "notes_on_the_results": {"notes": ["Relaxed EuCdGeSe₄: space group Ama2, 14 atoms in the primitive cell, 26.31 Å³ per atom, 5.89 g/cm³", "Neighbours: Eu has 8 Se at 3.08 to 3.21 Å. Cd has 5 Se (4 at 2.60 to 2.80 and 1 at 3.39 Å) and 1 Ge at 3.24 Å [2 more Se at 3.83 Å]. Ge has 4 Se (1 at 2.37, 2 at 2.41 and 1 at 2.42 Å) [GeSe₄ tetrahedron, angles 103 to 118°]. Se1 has 1 Ge at 2.42 Å, 1 Cd at 2.60 Å (Ge–Se–Cd 99°) and 2 Eu at 3.08 Å. Se2 has 1 Ge at 2.37 Å, 2 Cd at 2.80 and 3.39 Å and 2 Eu at 3.13 Å. Se3 has 1 Ge at 2.41 Å, 1 Cd at 2.71 Å (Ge–Se–Cd 78°) and 2 Eu at 3.18 and 3.21 Å. The shortest Eu–Ge distance is 3.96 Å.", "Formation energy: −0.879 eV per atom, from bcc Eu (space group Im-3m, antiferromagnetic in PBE+D3), hcp Cd (space group P6_3/mmc), Ge (space group Fd-3m) and trigonal Se (space group P3_121).", "Magnetism: antiferromagnetic, with no net moment. Spins are opposed in all of the Eu–Eu pairs at 5.29 Å and in none at 6.19 Å. The spins form alternating (100) layers, 5.3 Å apart. The pairs that Se bridges at over 140° are Eu–Se–Eu at 6.19 Å (150°), all parallel. The moments within atomic spheres, whose radii are about 0.4 of each atom's shortest bond and so grow with it, are Eu ±6.76 μB.", "This is the lowest state found from nine collinear starts. On the structure relaxed from parallel spins, rougher runs with fewer k-points give the states these energies in meV per Eu, by the share of Eu–Eu pairs that are opposed: this order (all at 5.29 Å and none at 6.19 Å), −5.0; all at 5.29 Å and half at 6.19 Å, −4.7; none at 5.29 Å and all at 6.19 Å, −4.4; half at 5.29 Å and all at 6.19 Å, −4.3; parallel, 0. With the full k-points, and relaxed only where that promised a gain, this state lies 5.4 meV per Eu below parallel spins. This order promised next to none, so its structure is the one to which the parallel start relaxed. The list leaves out further states, from −4.2 up.", "Band gap (PBE+D3): 0.12 eV, indirect, from the zone-boundary point k = (0.5, 0, 0) to the zone-boundary point k = (0, 1, 0). The least direct gap is 0.14 eV, at the zone-boundary point k = (0, 1, 0). But PBE puts europium's filled 4f states too high, so the real gap may be much wider. Here k is in the reciprocal axes of the conventional cell."], "on_the_method": {"caveats": ["The least direct gap is 0.14 eV, at the zone-boundary point k = (0, 1, 0). But PBE puts europium's filled 4f states too high, so the real gap may be much wider."]}}, "run_times": {"this_calculation": ["The learned potential PET-OMat, first guess at the structure, which DFT may not use (14 atoms): 11 s on 4 vCPUs (AMD EPYC).", "PBE+D3 single point, 5 runs (14 atoms, spin-polarised): from 50 s (32 k-points) to 1.8 min (128 k-points, light settings) on 4 vCPUs (Intel Xeon), summing to 6.8 min.", "PBE+D3 single point, 10 runs (spin-polarised): from 18 s (28 atoms, 54 k-points, light settings) to 74 s (28 atoms, 48 k-points, light settings) on 16 vCPUs, summing to 6.9 min.", "PBE+D3 relaxation (14 atoms, 108 k-points, spin-polarised, 7 steps): 1.7 min on 16 vCPUs (Intel Xeon).", "PBE+D3 single point with band energies, 2 runs (14 atoms, 108 k-points, spin-polarised): 49 s (bands at 55 k-points) and 1.8 min (bands at 148 k-points) on 16 vCPUs.", "s-dftd3, D3 dispersion energies at several volumes (14 atoms): 2 s on 4 vCPUs (AMD EPYC).", "Together these used 3.4 vCPU-hours."]}}